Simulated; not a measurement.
{"formula": "SrCuAl", "space_group": "P4/nmm", "property": "plasma frequency and Fermi velocity", "method": {"name": "r²SCAN", "program": "The DFT code and BoltzTraP2 26.3.1", "known_error": "In our tests on 28 metals, its plasma frequencies missed the measured ones by 13% in the median and were mostly too high, most of all in the magnets Fe and FeSn, at 1.7 and 2.6 times the measured."}, "notes": ["BoltzTraP2 interpolated the bands from 140 irreducible k-points. The sums over the Fermi surface are at 300 K, without spin–orbit coupling. The plasma frequency is Drude's, unscreened. All electrons are taken to have one mean free path λ, which isn't calculated. Correlations that make electrons heavier are left out."], "structure": {"origin_choice": 2, "cell": {"a": 4.213, "c": 8.321}, "sites": [["Sr", "2c", 0.25, 0.25, 0.319], ["Cu", "2c", 0.25, 0.25, 0.8372], ["Al", "2a", 0.75, 0.25, 0]], "relaxed_in": "r²SCAN", "starting_structure": "a calculated one from the Alexandria database"}, "values": {"plasma_frequency_eV": 4.92, "rms_fermi_velocity_1e5_m_per_s": 6.16, "resistivity_times_mean_free_path_1e-16_ohm_m2": 13.5, "lowest_plasma_frequency_eV": 3.08, "highest_plasma_frequency_eV": 5.61, "resistivity_times_mean_free_path_along_best_axis_1e-16_ohm_m2": 10.6, "resistivity_times_mean_free_path_along_worst_axis_1e-16_ohm_m2": 30.7}, "ground_state": {"method": "r²SCAN", "program": "dft", "energy_above_hull_meV_per_atom": 54, "magnetic_order": "none"}, "notes_on_the_results": {"notes": ["The plasma frequency is 5.61 eV in the ab plane and 3.08 along c, with a root mean square of 4.92. On their own k-mesh, these sums have 0.60 states per eV and atom at the Fermi level.", "The resistivity times λ is 10.6 × 10⁻¹⁶ Ω m² in the ab plane and 30.7 along c, with a harmonic mean of 13.5."]}, "run_times": {"this_property": ["r²SCAN single point with band energies, 2 runs (6 atoms, 294 k-points): 10 s (bands at 140 k-points) and 12 s (bands at 60 k-points) on 4 vCPUs (AMD EPYC).", "r²SCAN single point with band energies (6 atoms, 294 k-points, bands at 320 k-points): 8 s on 16 vCPUs (AMD EPYC).", "BoltzTraP2, band interpolation and Boltzmann transport, 2 runs (6 atoms, 5 bands): 9 s (60 irreducible k-points) and 9 s (140 irreducible k-points) on 4 vCPUs (AMD EPYC).", "Together these used 4.8 vCPU-minutes."]}}